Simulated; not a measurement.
{"formula": "Cr4Se3S3", "space_group": "R3", "property": "a calculation that gave no result", "of": {"calculation": "magnetocrystalline anisotropy", "settings": {"functional": "r2SCAN", "self-consistent": false}}, "method": {"name": "magnetocrystalline anisotropy, for the crystal as relaxed in r²SCAN", "program": "dft"}, "notes": ["The remaining notes are on the crystal's structure and ground state.", "r²SCAN can choose the wrong magnetic order, or give one to a crystal that really has none."], "caution": "The crystal's structure or ground state is in some doubt; see the notes after the results.", "structure": {"cell": {"a": 6.117, "c": 17.286}, "sites": [["Cr", "3a", 0, 0, -0.0104], ["Cr", "3a", 0, 0, 0.1542], ["Cr", "3a", 0, 0, 0.3385], ["Cr", "3a", 0, 0, 0.6667], ["Se", "9b", 0.0042, 0.6576, 0.9127], ["S", "9b", 0.0166, 0.345, 0.7394]], "relaxed_in": "r²SCAN", "starting_structure": "a calculated one from the Materials Project"}, "ground_state": {"method": "r²SCAN", "program": "dft", "energy_above_hull_meV_per_atom": 11, "magnetic_order": "antiferromagnetic"}, "notes_on_the_results": {"notes": ["The anisotropy is not settled, since the spins' response to spin–orbit coupling comes out unstable. An unstable response may be the method's fault, or the calculated collinear order may be no minimum.", "The remaining notes are on the crystal's structure and ground state.", "Against the structure on which the magnetic orders were first compared, the lowest one's relaxation shifts atoms by up to 0.06 Å.", "Without a U, the gap in r²SCAN of a compound with moments on an open d shell can be several times too narrow."]}, "run_times": {"this_calculation": ["r²SCAN single point with force-theorem magnetic anisotropy, stopped by an error, 3 runs (20 atoms, 49 k-points, spin-polarised): 63 s to 1.9 min each on 16 vCPUs (AMD EPYC), summing to 4.1 min."]}}